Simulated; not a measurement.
{"formula": "MgTiO3", "space_group": "R-3", "property": "relaxed structure and ground state", "method": {"name": "SCAN", "program": "VASP 6.6.1", "in_general": "The crystal is relaxed with density functional theory in VASP, a plane-wave PAW code, using SCAN, a meta-GGA functional, with spin. DFT starts from a learned potential's guess (PET-MAD or PET-OMat) where that lies near the starting structure, and from the starting structure too where the guess goes far. A few collinear magnetic orders are tried wherever a moment survives, and the relaxation keeps the starting symmetry unless such an order lowers it. All this is at 0 K, for perfectly ordered crystals, without zero-point energy, spin–orbit coupling, a Hubbard U or long-range dispersion forces. VASP gives the energies, forces and stresses, and our own optimiser moves the atoms and the cell, with the stress corrected for the finite cutoff."}, "values": {"volume_Å3_per_atom": 10.14, "density_g_per_cm3": 3.94, "formation_energy_eV_per_atom": -3.294, "band_gap_eV": 4.07, "least_direct_gap_eV": 4.09, "magnetic_order": "none"}, "structure": {"cell": {"a": 5.04, "c": 13.829}, "sites": [["Mg", "6c", 0, 0, 0.1456], ["Ti", "6c", 0, 0, 0.3561], ["O", "18f", 0.018, 0.3715, 0.9199]], "relaxed_in": "SCAN", "starting_structure": "a measured one from the Crystallography Open Database", "before_relaxation": {"space_group": "R-3", "cell": {"a": 5.054, "c": 13.898}, "sites": [["Mg", "6c", 0, 0, 0.1444], ["Ti", "6c", 0, 0, 0.355], ["O", "18f", 0.0174, 0.3726, 0.9203]]}}, "measured": ["Measured at an unlisted temperature: a = 5.054 Å and c = 13.898 Å (Yamanaka, American Mineralogist, 2005; COD 9003758). The relaxed volume is 1.1% smaller. In the measured cell, the relaxed fractional coordinates put every atom within 0.02 Å of its measured place."], "notes_on_the_results": {"notes": ["Relaxed MgTiO₃: space group R-3, 10 atoms in the primitive cell, 10.14 Å³ per atom, 3.94 g/cm³", "Neighbours: Mg has 6 O (3 at 2.04 and 3 at 2.14 Å) [MgO₆ octahedron, angles 77 to 102°]. Ti has 6 O (3 at 1.86 and 3 at 2.10 Å) [TiO₆ octahedron, uneven bonds, angles 79 to 103°]. O has 2 Ti at 1.86 and 2.10 Å and 2 Mg at 2.04 and 2.14 Å. The shortest Mg–Ti distance is 2.91 Å, Mg–Mg 2.97 Å and Ti–Ti 2.98 Å.", "Formation energy: −3.294 eV per atom, from hcp Mg (space group P6_3/mmc), ω-Ti (space group P6/mmm, ferrimagnetic in SCAN, unlike the real metal; SCAN puts this form 27 meV per atom lower than hcp Ti) and O₂ molecules.", "Magnetism: no moments survive from a start with parallel spins.", "Band gap (SCAN): 4.07 eV, indirect, from a point near k = (0.43, −0.41, 0.29) to a point near k = (0.17, 0.33, 0.46). At their nearest, the two edges' k-points lie 0.24 Å⁻¹ apart. The least direct gap is 4.09 eV, at a point near k = (0.02, 0.43, 0.33). Here k is in the reciprocal axes of the conventional cell."]}, "run_times": {"this_calculation": ["VASP, SCAN single point, 2 runs (10 atoms): 2.0 min (4×4×4 k-mesh, spin-polarised, light settings) and 2.7 min (6×6×6 k-mesh) on 4 vCPUs (AMD EPYC).", "The learned potential PET-OMat, finite-difference Hessian to precondition DFT's relaxation (10 atoms): 6 s on 4 vCPUs (AMD EPYC).", "VASP, SCAN relaxation (10 atoms, 4×4×4 k-mesh, 3 steps): 4.3 min on 4 vCPUs (AMD EPYC).", "VASP, SCAN single point with band energies (10 atoms, 98 k-points, bands at 144 k-points): 10 min on 4 vCPUs (AMD EPYC).", "Together these used 77 vCPU-minutes."]}}